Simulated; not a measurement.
{"formula": "WCr5Ir6", "space_group": "P2/m", "property": "relaxed structure and formation energy", "method": {"name": "r²SCAN", "program": "dft", "known_error": "On magnetic metals in our tests, it missed measured formation enthalpies by 0.08 eV per atom and volumes by 2% on average. Its competing phases and elements may have used any of our builds. Put on one zero, their energies agreed within 0.13 meV per atom in nine of ten, but about one magnetic run in fifty ended in another state."}, "notes": ["A learned potential took the relaxation's first steps, and DFT finished it. No distortion of lower symmetry was looked for, except any that an order of spins or orbitals brings, so the crystal may be unstable against one.", "The values with spin–orbit coupling rest on a further run, with no atom moved and the spins started along c. All the others leave it out.", "The hull is built from a list of measured and predicted phases of these elements, in the same method. Most of those were relaxed by a learned potential and then loosely by DFT, which in a few left the potential's cell as it was.", "In our tests the cohesive energies of 22 transition metals missed by 0.4 eV per atom on average, and a compound carries its elements' errors in proportion.", "The states at the Fermi level are averaged over about 0.1 eV.", "A label such as Cr1 counts that element's sites, in the structure's order.", "The formation energy is relative to bcc W, antiferromagnetic bcc Cr and fcc Ir.", "Our list of phases has no other structure of this formula, so none was compared.", "r²SCAN puts the magnetic metals Cr, Fe and Co too low in energy beside many of their compounds, so one that has been made can seem unstable, most of all where that element is among its competing phases. In our tests, the formation energies of CoSb, Co₂P, Zr₂Co, HfCo₂, FeGe, FeSi and Cr₃Si lay about 0.1 to 0.2 eV per atom above measured ones, but those of Pt's alloys with Cr or Fe (CrPt₃, FePt, FePt₃ and Fe₃Pt) lay about as far below.", "r²SCAN can give a metal moments that are too large, or that the real one lacks, and can choose the wrong order.", "r²SCAN's large moments on Cr made several metals' volumes over 5% too large in our tests."], "values": {"formation_energy_eV_per_atom": -0.257, "energy_above_hull_meV_per_atom": 1, "cohesive_energy_eV_per_atom": 5.94, "band_gap_eV": 0.0, "states_at_fermi_level_per_eV_per_atom": 0.75, "unenhanced_sommerfeld_coefficient_mJ_per_K2_per_mol_of_atoms": 1.78, "density_g_per_cm3": 15.89, "volume_Å3_per_atom": 13.91, "magnetic_order": "antiferromagnetic", "kind_of_order_is_decided_in_this_method": true, "net_moment_μB_per_formula_unit": 0.0, "formation_energy_with_spin_orbit_eV_per_atom": -0.256, "band_gap_with_spin_orbit_eV": 0.0, "states_at_fermi_level_with_spin_orbit_per_eV_per_atom": 0.79, "dimensions_of_bonding": 3, "is_polar": false, "nearest_neighbours_Å": {"Cr–Cr": 2.6, "Cr–Ir": 2.65, "W–Ir": 2.66}, "neighbours": {"W": "8 Ir (4 at 2.66 and 4 at 2.68 Å) and 4 Cr (2 at 2.75 and 2 at 2.82 Å) [cuboctahedron]", "Cr1": "8 Ir (4 at 2.65 and 4 at 2.68 Å), 2 W at 2.75 Å and 2 Cr at 2.76 Å [cuboctahedron]", "Cr2": "3 Cr (1 at 2.60 and 2 at 2.75 Å), 8 Ir (2 at 2.67, 2 at 2.68 and 4 at 2.70 Å) and 1 W at 2.82 Å [cuboctahedron]", "Cr3": "8 Ir at 2.66 to 2.71 Å and 4 Cr (1 at 2.71, 2 at 2.75 and 1 at 2.76 Å) [cuboctahedron]", "Ir1": "6 Cr (2 at 2.66, 2 at 2.68 and 2 at 2.70 Å), 2 W at 2.68 Å and 4 Ir (1 at 2.73 and 3 at 2.76 Å) [cuboctahedron]", "Ir2": "7 Cr at 2.65 to 2.71 Å, 1 W at 2.66 Å and 4 Ir (1 at 2.71, 1 at 2.74 and 2 at 2.76 Å) [cuboctahedron]"}, "lowest_mixture_of_other_formulas": [{"formula": "CrIr", "space_group": "Pmma", "share_of_atoms": 0.833, "formation_energy_eV_per_atom": -0.249, "structure_is_by_analogy": true}, {"formula": "WIr", "space_group": "Pmma", "share_of_atoms": 0.167, "formation_energy_eV_per_atom": -0.301, "structure_is_from": "the Materials Project"}], "energy_above_that_mixture_meV_per_atom": 1}, "structure": {"cell": {"a": 4.602, "b": 5.491, "c": 6.611, "beta": 92.68}, "sites": [["W", "1a", 0, 0, 0], ["Cr", "1b", 0, 0.5, 0], ["Cr", "2m", 0.3468, 0, 0.66], ["Cr", "2n", 0.3409, 0.5, 0.667], ["Ir", "2j", 0.5, 0.2513, 0], ["Ir", "4o", 0.1566, 0.251, 0.3316]], "relaxed_in": "r²SCAN", "before_relaxation": {"source": "a calculated one from the Alexandria database", "space_group": "P2/m", "cell": {"a": 4.612, "b": 5.41, "c": 6.567, "beta": 91.09}, "sites": [["W", "1a", 0, 0, 0], ["Cr", "1b", 0, 0.5, 0], ["Cr", "2m", 0.3397, 0, 0.6598], ["Cr", "2n", 0.3319, 0.5, 0.6719], ["Ir", "2j", 0.5, 0.2551, 0], ["Ir", "4o", 0.1727, 0.2524, 0.3381]]}}, "run_times": {"relaxation_and_ground_state": ["The learned potential PET-OMat, first guess at the structure, which DFT may not use (12 atoms): 9 s on 4 vCPUs (AMD EPYC).", "r²SCAN single point, 2 runs (12 atoms): 28 s (60 k-points, spin-polarised) and 29 s (280 k-points, light settings) on 4 vCPUs (Intel Xeon).", "r²SCAN single point, 43 runs (spin-polarised): from 11 s (12 atoms, 280 k-points, light settings) to 95 s (24 atoms, 144 k-points, light settings) on 16 vCPUs, summing to 32 min.", "r²SCAN relaxation, 4 runs (spin-polarised): from 24 s (12 atoms, 540 k-points, 4 steps) to 1.8 min (24 atoms, 120 k-points, 6 steps) on 16 vCPUs, summing to 4.4 min.", "r²SCAN single point with band energies (24 atoms, 280 k-points, bands at 176 k-points, spin-polarised): 1.7 min on 16 vCPUs (Intel Xeon).", "r²SCAN single point with density of states (24 atoms, 64 k-points, 512-point k-mesh for the density of states, spin-polarised): 2.3 min on 16 vCPUs (Intel Xeon).", "r²SCAN+SOC single point with density of states (24 atoms, 64 k-points, 512-point k-mesh for the density of states): 5.0 min on 16 vCPUs (Intel Xeon).", "Together these used 12 vCPU-hours."]}}